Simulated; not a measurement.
{"formula": "Sc2Ag2Al", "space_group": "Cmmm", "property": "orbital make-up of the electronic states", "method": {"name": "r²SCAN, with Löwdin's projections of the states", "program": "our DFT code", "known_error": "In our tests on 61 crystals, our DFT code and VASP agreed within 0.05 eV on a centre and 1 point on a share nine times in ten, but another choice of orbitals often changes a share by 10 to 60% of itself, and typically moves a centre by 0.1 eV, or by 0.3 for an early metal's d and 0.7 for a metal's p."}, "notes": ["Our DFT code projects the states on free atoms' orbitals, made orthogonal by Löwdin's method, and our own script averages over energy, so counts and shares are approximate.", "A shell's centre is the mean energy of the middle 80% of its filled states, over all its element's atoms, and its marks are the means around their 10% and 90% points. Its count includes its share of the bonds, so a formally empty shell has one too.", "Energies are from the Fermi level, and states are counted down to −12 eV, or −17 for Sc 3d and Al 3p. A shell may have gaps between its marks, so its centre is a mean and needn't be a level. Weight in a distant band can pull a mark far out, and the centre too.", "Densities of states are of both spins, and are converged to about 5%, except beside narrow peaks and in dips. Those at the Fermi level are averaged over about 0.1 eV, so beside a steep edge they take in its tail.", "The rest of the states lies in shells that aren't named, such as most elements' outer s, or in no orbital, as between the atoms. Most metals' empty p shells aren't projected on, so their neighbours' counts and shares take in part of that weight.", "The d shell of Sc is wide enough to take in part of the neighbours' states, so its weight in the filled states and at the Fermi level can be too high."], "caution": "The crystal's structure or ground state is in some doubt; see the notes after the results.", "structure": {"cell": {"a": 4.395, "b": 13.981, "c": 3.143}, "sites": [["Sc", "4i", 0, 0.1116, 0], ["Ag", "4j", 0, 0.3068, 0.5], ["Al", "2c", 0.5, 0, 0.5]], "relaxed_in": "r²SCAN", "starting_structure": "a calculated one from the Alexandria database"}, "values": {"filled_shells": {"Sc 3d": {"electrons_per_atom": 1.9, "centre_eV": -1.67, "lower_mark_eV": -5.3, "upper_mark_eV": -0.2}, "Ag 4d": {"electrons_per_atom": 9.8, "centre_eV": -5.43, "lower_mark_eV": -6.3, "upper_mark_eV": -4.4}, "Al 3p": {"electrons_per_atom": 2.7, "centre_eV": -2.41, "lower_mark_eV": -5.7, "upper_mark_eV": -0.6}}, "states_at_the_fermi_level_per_eV_per_atom": 0.68, "mean_states_per_eV_per_atom_in_ranges_from_the_fermi_level": {"−1.5 to 0 eV": 0.53, "−0.3 to 0 eV": 0.62, "0 to 0.3 eV": 0.8, "0 to 1.5 eV": 0.82}, "shares_at_the_fermi_level_percent": {"Sc 3d": 66, "Al 3p": 10, "Ag 4d": 3, "the rest": 21}, "states_at_the_fermi_level_per_eV_per_atom_of_its_element": {"Sc 3d": 1.12, "Ag 4d": 0.051, "Al 3p": 0.33}}, "ground_state": {"method": "r²SCAN", "program": "our DFT code", "energy_above_hull_meV_per_atom": 73, "magnetic_order": "ferromagnetic", "kind_of_order_is_decided_in_this_method": false}, "notes_on_the_results": {"notes": ["Within 1.5 eV of the Fermi level the density of states, per eV and atom and averaged over about 0.1 eV, is highest (0.97) at +0.60 eV. Within 1.5 eV of the Fermi level it is lowest (0.41) at the lower end of that range.", "The remaining notes are on the crystal's structure and ground state.", "The magnetic order is undecided, since the lowest states are too close to rank with confidence. DFT often gives a metal weak moments that the real one lacks, so this one's may not be real."]}, "run_times": {"this_property": ["Our DFT code, r²SCAN single point with density of states (5 atoms, 891 k-points, 5,376-point k-mesh for the density of states, spin-polarised): 37 s on 16 vCPUs (AMD EPYC)."]}}